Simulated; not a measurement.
{"series": "A molecule breaks one of a surface atom's bonds (the etchant: HCl; the proton's relay: none; the surface: amorphous SiO₂ with 4.1 OH per nm²; the site: 1; the bond: to *O (a back bond); the atom's bonds to the solid: 3)", "what_changes": "the atom's end groups", "about": "These values are gathered from the members' own records, and the series may have further members that aren't given here. A pair of members is compared in the methods that have both. The methods disagree on it if two put it in opposite orders, each by more than any stated margin, and it's otherwise too close to tell if one is within that margin. Signs are counted likewise. A percentage is null where the mean size is within the margin. Agreement between methods doesn't show that they're right.", "quantities": [{"quantity": "the barrier from the lowest earlier minimum on the surface to the saddle, in eV", "methods_and_checks": ["Plane-wave PAW DFT on slabs in the DFT code, with no zero-point terms. A learned potential proposed the structures, r²SCAN+rVV10 converged them, and any other method is a single point on those. Where 17 saddles from the same search were set against experiments, mostly for small molecules on silicon and metals, r²SCAN+rVV10's energy from the gas was off by 0.38 eV on average (70% of their mean size), and too low in 16. Against seven measured activation energies of eliminations from silanes, halodisilanes and germanes in the gas, r²SCAN+rVV10 with zero-point terms was off by 0.18 eV on average (8%), and missed our mark on the changes between like reactions (0.28 eV off, or about 100% of their mean size). On those molecules ωB97M-V (7%) and CCSD(T) (5%) met our marks. The highest step of one atom's removal didn't predict the measured activation energies of eight whole etches of Si and SiO₂, and missed our mark. Three of those, all by halogens or their atoms, had a stage for which no path to a stable product was found, and the other five were off by 0.8 eV on average (about 80%). RPBE has no dispersion term, so can put a state that dispersion binds, as it does a large adsorbed molecule, far too high. The methods' agreement is therefore also counted without it. A value “on a cluster” is a hybrid's on the slab, corrected to the named method on a cluster that is cut from it, and so isn't independent of that hybrid's."], "members": [{"member": "(OH)", "note": "Its own record lists a doubt.", "r²SCAN+rVV10": 1.25, "CCSD(T) on a cluster": 1.33, "HSE06-D3(BJ)": 1.25, "rev-vdW-DF2": 1.24, "RPBE": 1.38, "ωB97M-V": 1.22}, {"member": "F", "note": "Its own record lists a doubt. It counts from a form of the surface 0.24 eV below the prepared one.", "r²SCAN+rVV10": 1.32, "CCSD(T) on a cluster": 1.47, "HSE06-D3(BJ)": 1.33, "rev-vdW-DF2": 1.27, "RPBE": 1.41, "ωB97M-V": 1.34}], "agreement": {"margin": 0.03, "all methods but CCSD(T) on a cluster and RPBE": {"on_each_member's_sign": {"agree": 2, "disagree": 0}, "on_each_pair's_order": {"agree": 0, "disagree": 0, "too_close_to_tell": 1}}, "all methods": {"on_each_member's_sign": {"agree": 2, "disagree": 0}, "on_each_pair's_order": {"agree": 0, "disagree": 0, "too_close_to_tell": 1}}, "HSE06-D3(BJ) against r²SCAN+rVV10": {"on_each_member's_sign": {"agree": 2, "disagree": 0}, "on_each_pair's_order": {"agree": 1, "disagree": 0}, "mean_difference": 0.005, "mean_absolute_difference_as_percent_of_the_mean_size": 0.4, "mean_absolute_difference_in_changes_between_members_as_percent_of_their_mean_size": 14.3}, "rev-vdW-DF2 against r²SCAN+rVV10": {"on_each_member's_sign": {"agree": 2, "disagree": 0}, "on_each_pair's_order": {"agree": 0, "disagree": 0, "too_close_to_tell": 1}, "mean_difference": -0.03, "mean_absolute_difference_as_percent_of_the_mean_size": 2.3, "mean_absolute_difference_in_changes_between_members_as_percent_of_their_mean_size": 57.1}, "ωB97M-V against r²SCAN+rVV10": {"on_each_member's_sign": {"agree": 2, "disagree": 0}, "on_each_pair's_order": {"agree": 1, "disagree": 0}, "mean_difference": -0.005, "mean_absolute_difference_as_percent_of_the_mean_size": 1.9, "mean_absolute_difference_in_changes_between_members_as_percent_of_their_mean_size": 71.4}, "CCSD(T) on a cluster against r²SCAN+rVV10": {"on_each_member's_sign": {"agree": 2, "disagree": 0}, "on_each_pair's_order": {"agree": 1, "disagree": 0}, "mean_difference": 0.115, "mean_absolute_difference_as_percent_of_the_mean_size": 8.9, "mean_absolute_difference_in_changes_between_members_as_percent_of_their_mean_size": 100.0}, "RPBE against r²SCAN+rVV10": {"on_each_member's_sign": {"agree": 2, "disagree": 0}, "on_each_pair's_order": {"agree": 0, "disagree": 0, "too_close_to_tell": 1}, "mean_difference": 0.11, "mean_absolute_difference_as_percent_of_the_mean_size": 8.6, "mean_absolute_difference_in_changes_between_members_as_percent_of_their_mean_size": 57.1}}}, {"quantity": "the largest rise on the whole way from the reactants to the products, any desorption included, in eV", "methods_and_checks": ["Plane-wave PAW DFT on slabs in the DFT code, with no zero-point terms. A learned potential proposed the structures, r²SCAN+rVV10 converged them, and any other method is a single point on those. Where 17 saddles from the same search were set against experiments, mostly for small molecules on silicon and metals, r²SCAN+rVV10's energy from the gas was off by 0.38 eV on average (70% of their mean size), and too low in 16. Against seven measured activation energies of eliminations from silanes, halodisilanes and germanes in the gas, r²SCAN+rVV10 with zero-point terms was off by 0.18 eV on average (8%), and missed our mark on the changes between like reactions (0.28 eV off, or about 100% of their mean size). On those molecules ωB97M-V (7%) and CCSD(T) (5%) met our marks. The highest step of one atom's removal didn't predict the measured activation energies of eight whole etches of Si and SiO₂, and missed our mark. Three of those, all by halogens or their atoms, had a stage for which no path to a stable product was found, and the other five were off by 0.8 eV on average (about 80%). RPBE has no dispersion term, so can put a state that dispersion binds, as it does a large adsorbed molecule, far too high. The methods' agreement is therefore also counted without it. A value “on a cluster” is a hybrid's on the slab, corrected to the named method on a cluster that is cut from it, and so isn't independent of that hybrid's."], "members": [{"member": "(OH)", "note": "Its own record lists a doubt.", "r²SCAN+rVV10": 1.25, "CCSD(T) on a cluster": 1.33, "HSE06-D3(BJ)": 1.25, "rev-vdW-DF2": 1.24, "RPBE": 1.38, "ωB97M-V": 1.22}, {"member": "F", "note": "Its own record lists a doubt. It counts from a form of the surface 0.24 eV below the prepared one.", "r²SCAN+rVV10": 1.32, "CCSD(T) on a cluster": 1.47, "HSE06-D3(BJ)": 1.33, "rev-vdW-DF2": 1.27, "RPBE": 1.41, "ωB97M-V": 1.34}], "agreement": {"margin": 0.03, "all methods but CCSD(T) on a cluster and RPBE": {"on_each_member's_sign": {"agree": 2, "disagree": 0}, "on_each_pair's_order": {"agree": 0, "disagree": 0, "too_close_to_tell": 1}}, "all methods": {"on_each_member's_sign": {"agree": 2, "disagree": 0}, "on_each_pair's_order": {"agree": 0, "disagree": 0, "too_close_to_tell": 1}}, "HSE06-D3(BJ) against r²SCAN+rVV10": {"on_each_member's_sign": {"agree": 2, "disagree": 0}, "on_each_pair's_order": {"agree": 1, "disagree": 0}, "mean_difference": 0.005, "mean_absolute_difference_as_percent_of_the_mean_size": 0.4, "mean_absolute_difference_in_changes_between_members_as_percent_of_their_mean_size": 14.3}, "rev-vdW-DF2 against r²SCAN+rVV10": {"on_each_member's_sign": {"agree": 2, "disagree": 0}, "on_each_pair's_order": {"agree": 0, "disagree": 0, "too_close_to_tell": 1}, "mean_difference": -0.03, "mean_absolute_difference_as_percent_of_the_mean_size": 2.3, "mean_absolute_difference_in_changes_between_members_as_percent_of_their_mean_size": 57.1}, "ωB97M-V against r²SCAN+rVV10": {"on_each_member's_sign": {"agree": 2, "disagree": 0}, "on_each_pair's_order": {"agree": 1, "disagree": 0}, "mean_difference": -0.005, "mean_absolute_difference_as_percent_of_the_mean_size": 1.9, "mean_absolute_difference_in_changes_between_members_as_percent_of_their_mean_size": 71.4}, "CCSD(T) on a cluster against r²SCAN+rVV10": {"on_each_member's_sign": {"agree": 2, "disagree": 0}, "on_each_pair's_order": {"agree": 1, "disagree": 0}, "mean_difference": 0.115, "mean_absolute_difference_as_percent_of_the_mean_size": 8.9, "mean_absolute_difference_in_changes_between_members_as_percent_of_their_mean_size": 100.0}, "RPBE against r²SCAN+rVV10": {"on_each_member's_sign": {"agree": 2, "disagree": 0}, "on_each_pair's_order": {"agree": 0, "disagree": 0, "too_close_to_tell": 1}, "mean_difference": 0.11, "mean_absolute_difference_as_percent_of_the_mean_size": 8.6, "mean_absolute_difference_in_changes_between_members_as_percent_of_their_mean_size": 57.1}}}, {"quantity": "the saddle's energy from the gas, in eV", "methods_and_checks": ["Plane-wave PAW DFT on slabs in the DFT code, with no zero-point terms. A learned potential proposed the structures, r²SCAN+rVV10 converged them, and any other method is a single point on those. Where 17 saddles from the same search were set against experiments, mostly for small molecules on silicon and metals, r²SCAN+rVV10's energy from the gas was off by 0.38 eV on average (70% of their mean size), and too low in 16. Against seven measured activation energies of eliminations from silanes, halodisilanes and germanes in the gas, r²SCAN+rVV10 with zero-point terms was off by 0.18 eV on average (8%), and missed our mark on the changes between like reactions (0.28 eV off, or about 100% of their mean size). On those molecules ωB97M-V (7%) and CCSD(T) (5%) met our marks. The highest step of one atom's removal didn't predict the measured activation energies of eight whole etches of Si and SiO₂, and missed our mark. Three of those, all by halogens or their atoms, had a stage for which no path to a stable product was found, and the other five were off by 0.8 eV on average (about 80%). RPBE has no dispersion term, so can put a state that dispersion binds, as it does a large adsorbed molecule, far too high. The methods' agreement is therefore also counted without it. A value “on a cluster” is a hybrid's on the slab, corrected to the named method on a cluster that is cut from it, and so isn't independent of that hybrid's."], "members": [{"member": "(OH)", "note": "Its own record lists a doubt.", "r²SCAN+rVV10": 0.74, "CCSD(T) on a cluster": 0.94, "HSE06-D3(BJ)": 0.76, "rev-vdW-DF2": 0.77, "RPBE": 1.21, "ωB97M-V": 0.81}, {"member": "F", "note": "Its own record lists a doubt. It counts from a form of the surface 0.24 eV below the prepared one.", "r²SCAN+rVV10": 0.98, "CCSD(T) on a cluster": 1.21, "HSE06-D3(BJ)": 1.0, "rev-vdW-DF2": 0.98, "RPBE": 1.41, "ωB97M-V": 1.08}], "agreement": {"margin": 0.03, "all methods but CCSD(T) on a cluster and RPBE": {"on_each_member's_sign": {"agree": 2, "disagree": 0}, "on_each_pair's_order": {"agree": 1, "disagree": 0}}, "all methods": {"on_each_member's_sign": {"agree": 2, "disagree": 0}, "on_each_pair's_order": {"agree": 1, "disagree": 0}}, "HSE06-D3(BJ) against r²SCAN+rVV10": {"on_each_member's_sign": {"agree": 2, "disagree": 0}, "on_each_pair's_order": {"agree": 1, "disagree": 0}, "mean_difference": 0.02, "mean_absolute_difference_as_percent_of_the_mean_size": 2.3, "mean_absolute_difference_in_changes_between_members_as_percent_of_their_mean_size": 0.0}, "rev-vdW-DF2 against r²SCAN+rVV10": {"on_each_member's_sign": {"agree": 2, "disagree": 0}, "on_each_pair's_order": {"agree": 1, "disagree": 0}, "mean_difference": 0.015, "mean_absolute_difference_as_percent_of_the_mean_size": 1.7, "mean_absolute_difference_in_changes_between_members_as_percent_of_their_mean_size": 12.5}, "ωB97M-V against r²SCAN+rVV10": {"on_each_member's_sign": {"agree": 2, "disagree": 0}, "on_each_pair's_order": {"agree": 1, "disagree": 0}, "mean_difference": 0.085, "mean_absolute_difference_as_percent_of_the_mean_size": 9.9, "mean_absolute_difference_in_changes_between_members_as_percent_of_their_mean_size": 12.5}, "CCSD(T) on a cluster against r²SCAN+rVV10": {"on_each_member's_sign": {"agree": 2, "disagree": 0}, "on_each_pair's_order": {"agree": 1, "disagree": 0}, "mean_difference": 0.215, "mean_absolute_difference_as_percent_of_the_mean_size": 25.0, "mean_absolute_difference_in_changes_between_members_as_percent_of_their_mean_size": 12.5}, "RPBE against r²SCAN+rVV10": {"on_each_member's_sign": {"agree": 2, "disagree": 0}, "on_each_pair's_order": {"agree": 1, "disagree": 0}, "mean_difference": 0.45, "mean_absolute_difference_as_percent_of_the_mean_size": 52.3, "mean_absolute_difference_in_changes_between_members_as_percent_of_their_mean_size": 16.7}}}, {"quantity": "the adsorption energy, in eV", "methods_and_checks": ["Plane-wave PAW DFT on slabs in the DFT code, with no zero-point terms. A learned potential proposed the structures, r²SCAN+rVV10 converged them, and any other method is a single point on those. Where 17 saddles from the same search were set against experiments, mostly for small molecules on silicon and metals, r²SCAN+rVV10's energy from the gas was off by 0.38 eV on average (70% of their mean size), and too low in 16. Against seven measured activation energies of eliminations from silanes, halodisilanes and germanes in the gas, r²SCAN+rVV10 with zero-point terms was off by 0.18 eV on average (8%), and missed our mark on the changes between like reactions (0.28 eV off, or about 100% of their mean size). On those molecules ωB97M-V (7%) and CCSD(T) (5%) met our marks. The highest step of one atom's removal didn't predict the measured activation energies of eight whole etches of Si and SiO₂, and missed our mark. Three of those, all by halogens or their atoms, had a stage for which no path to a stable product was found, and the other five were off by 0.8 eV on average (about 80%). RPBE has no dispersion term, so can put a state that dispersion binds, as it does a large adsorbed molecule, far too high. The methods' agreement is therefore also counted without it. A value “on a cluster” is a hybrid's on the slab, corrected to the named method on a cluster that is cut from it, and so isn't independent of that hybrid's."], "members": [{"member": "(OH)", "note": "Its own record lists a doubt.", "r²SCAN+rVV10": -0.52, "CCSD(T) on a cluster": -0.39, "HSE06-D3(BJ)": -0.49, "rev-vdW-DF2": -0.47, "RPBE": -0.17, "ωB97M-V": -0.41}, {"member": "F", "note": "Its own record lists a doubt. It counts from a form of the surface 0.24 eV below the prepared one.", "CCSD(T) on a cluster": -0.26, "HSE06-D3(BJ)": -0.33, "rev-vdW-DF2": -0.29, "RPBE": 0.0, "ωB97M-V": -0.27}]}, {"quantity": "the reaction energy, in eV", "methods_and_checks": ["Plane-wave PAW DFT on slabs in the DFT code, with no zero-point terms. A learned potential proposed the structures, r²SCAN+rVV10 converged them, and any other method is a single point on those. Where 17 saddles from the same search were set against experiments, mostly for small molecules on silicon and metals, r²SCAN+rVV10's energy from the gas was off by 0.38 eV on average (70% of their mean size), and too low in 16. Against seven measured activation energies of eliminations from silanes, halodisilanes and germanes in the gas, r²SCAN+rVV10 with zero-point terms was off by 0.18 eV on average (8%), and missed our mark on the changes between like reactions (0.28 eV off, or about 100% of their mean size). On those molecules ωB97M-V (7%) and CCSD(T) (5%) met our marks. The highest step of one atom's removal didn't predict the measured activation energies of eight whole etches of Si and SiO₂, and missed our mark. Three of those, all by halogens or their atoms, had a stage for which no path to a stable product was found, and the other five were off by 0.8 eV on average (about 80%). RPBE has no dispersion term, so can put a state that dispersion binds, as it does a large adsorbed molecule, far too high. The methods' agreement is therefore also counted without it. A value “on a cluster” is a hybrid's on the slab, corrected to the named method on a cluster that is cut from it, and so isn't independent of that hybrid's."], "members": [{"member": "(OH)", "note": "Its own record lists a doubt. It's to the lowest product found, which is at another bond or site than the path. The path's own is +0.50 eV in r²SCAN+rVV10. ", "r²SCAN+rVV10": -1.11, "CCSD(T) on a cluster": -0.99, "HSE06-D3(BJ)": -1.18, "rev-vdW-DF2": -1.08, "RPBE": -0.95, "ωB97M-V": -1.07}, {"member": "F", "note": "Its own record lists a doubt. It counts from a form of the surface 0.24 eV below the prepared one. It's to the lowest product found. The path's own is -0.70 eV in r²SCAN+rVV10. ", "r²SCAN+rVV10": -0.83, "CCSD(T) on a cluster": -0.73, "HSE06-D3(BJ)": -0.86, "rev-vdW-DF2": -0.82, "RPBE": -0.84, "ωB97M-V": -0.8}], "agreement": {"margin": 0.03, "all methods but CCSD(T) on a cluster and RPBE": {"on_each_member's_sign": {"agree": 2, "disagree": 0}, "on_each_pair's_order": {"agree": 1, "disagree": 0}}, "all methods": {"on_each_member's_sign": {"agree": 2, "disagree": 0}, "on_each_pair's_order": {"agree": 1, "disagree": 0}}, "HSE06-D3(BJ) against r²SCAN+rVV10": {"on_each_member's_sign": {"agree": 2, "disagree": 0}, "on_each_pair's_order": {"agree": 1, "disagree": 0}, "mean_difference": -0.05, "mean_absolute_difference_as_percent_of_the_mean_size": 5.2, "mean_absolute_difference_in_changes_between_members_as_percent_of_their_mean_size": 14.3}, "rev-vdW-DF2 against r²SCAN+rVV10": {"on_each_member's_sign": {"agree": 2, "disagree": 0}, "on_each_pair's_order": {"agree": 1, "disagree": 0}, "mean_difference": 0.02, "mean_absolute_difference_as_percent_of_the_mean_size": 2.1, "mean_absolute_difference_in_changes_between_members_as_percent_of_their_mean_size": 7.1}, "ωB97M-V against r²SCAN+rVV10": {"on_each_member's_sign": {"agree": 2, "disagree": 0}, "on_each_pair's_order": {"agree": 1, "disagree": 0}, "mean_difference": 0.035, "mean_absolute_difference_as_percent_of_the_mean_size": 3.6, "mean_absolute_difference_in_changes_between_members_as_percent_of_their_mean_size": 3.6}, "CCSD(T) on a cluster against r²SCAN+rVV10": {"on_each_member's_sign": {"agree": 2, "disagree": 0}, "on_each_pair's_order": {"agree": 1, "disagree": 0}, "mean_difference": 0.11, "mean_absolute_difference_as_percent_of_the_mean_size": 11.3, "mean_absolute_difference_in_changes_between_members_as_percent_of_their_mean_size": 7.1}, "RPBE against r²SCAN+rVV10": {"on_each_member's_sign": {"agree": 2, "disagree": 0}, "on_each_pair's_order": {"agree": 1, "disagree": 0}, "mean_difference": 0.075, "mean_absolute_difference_as_percent_of_the_mean_size": 8.8, "mean_absolute_difference_in_changes_between_members_as_percent_of_their_mean_size": 60.7}}}]}